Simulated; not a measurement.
{"formula": "Li4SrP2", "space_group": "R-3m", "property": "point defect", "of": {"defect": "Sr on Li's site", "site": ["Li", "6c", 0, 0, 0.4298]}, "method": {"name": "r²SCAN supercell at one k-point, searched from several starting structures in PBEsol, corrected for its size, and set against HSE06's band edges", "program": "VASP 6.6.1, with our DFT code for the band edges and the permittivity, and pydefect 0.10.1 for the correction"}, "notes": ["Charges from +1 to −1 were calculated, in a supercell of 49 atoms whose images lie 10.2 Å apart. There, at one mean-value k-point, away from Γ, VASP relaxed eleven defect structures with PBEsol, and then, with r²SCAN, the best at each charge that the defect held. A relaxation stops, often at its first step in the second functional, once it is predicted to gain under 4 meV more in the first or 8 meV in the second, and that gain is counted. One that runs out of steps may have up to 50 meV left. The size correction (after Kumagai and Oba) uses a static permittivity of 13.2 to 17.6 by axis. Of two sites it is on the one that is lowest at a charge of +1, by 0.21 eV in PBEsol. Its other charges were started only there, and on another site its levels may differ.", "Aligned by the mean electrostatic potential, HSE06's valence-band top lies 0.31 eV below r²SCAN's, and its conduction-band bottom 0.04 eV below r²SCAN's, whose gap is 1.38 eV with the supercell's settings. Unless it is said below, a deep level stays put while those edges move, so its depth changes by that edge's shift.", "Only the nearest neighbours are listed, so longer bonds may be left out.", "The remaining notes are on the crystal's structure and ground state.", "The gap in r²SCAN is typically 20 to 30% too narrow, by our tests."], "caution": "Some of these results are doubtful; see the notes after them.", "structure": {"cell": {"a": 4.284, "c": 23.526}, "sites": [["Li", "6c", 0, 0, 0.1377], ["Li", "6c", 0, 0, 0.4298], ["Sr", "3a", 0, 0, 0], ["P", "6c", 0, 0, 0.2458]], "relaxed_in": "r²SCAN", "starting_structure": "a calculated one from the Materials Project"}, "values": {"host_band_gap_eV": 1.65, "stable_charges": [1, 0], "transition_levels": [{"charges": "+1/0", "above_valence_band_eV": 1.62, "below_conduction_band_eV": 0.03, "kind": "shallow donor"}], "formation_energy_with_fermi_level_at_valence_band_top_eV": {"+1": 0.06, "0": 1.68}, "formation_energy_with_fermi_level_in_mid_gap_eV": 0.88, "growth_for_these_energies": {"favours_the_defect": "most", "chemical_potentials_from_elements_at_0_K_eV": {"Sr": -0.18, "Li": 0.0}, "in_equilibrium_with": ["elemental Li", "solid LiSrP from the Materials Project"]}, "opposite_growth": {"chemical_potentials_from_elements_at_0_K_eV": {"Sr": -2.2, "Li": -0.92}, "in_equilibrium_with": ["solid Li₃P from the Materials Project", "solid Li₂SrP₂ from OQMD"], "adds_to_formation_energy_eV": 1.1}}, "ground_state": {"method": "r²SCAN", "program": "our DFT code", "energy_above_hull_meV_per_atom": 0, "magnetic_order": "none"}, "notes_on_the_results": {"notes": ["The level (+1/0) is shallow: no deeper state of its electron was found by a search that began in PBEsol, and a hydrogen-like model with a calculated band mass of 0.45 free-electron masses binds it by roughly 0.029 eV.", "At a charge of +1, it has 7 Li at 2.81 to 2.94 Å and 6 P at 2.94 to 3.38 Å, where Li had 3 P at 2.48 Å and 3 Li at 2.66 Å, and lies 1.1 Å off the site.", "At a charge of −1 the extra electrons spread widely from each of the search's usual starting structures that settled in PBEsol, whose conduction band lies too low. So four distorted starting structures were relaxed again at a k-point where that band lies 0.58 eV higher. None gave a settled structure with those electrons localised in the gap. A DX centre isn't ruled out."], "on_the_method": {"known_error": "This sort of defect wasn't checked systematically, but donors' levels deeper than 0.1 eV were 0.4 eV from measured ones on average, and anion vacancies' 0.6 eV; formation energies were 0.5 eV off for Schottky and Frenkel pairs, nearly all in halides, and a like calculation of neutral oxygen vacancies was 0.8 eV off."}}, "run_times": {"this_property": ["Our DFT code, r²SCAN single point (7 atoms, 81 k-points): 5 s on 4 vCPUs (AMD EPYC).", "Our DFT code, HSE06 single point with band energies (7 atoms, 196 k-points, bands at 1 k-point): 28 s on 16 vCPUs (Intel Xeon).", "Our DFT code, r²SCAN single point with band energies (7 atoms, 196 k-points, bands at 4 k-points): 3 s on 4 vCPUs (AMD EPYC).", "Our DFT code, r²SCAN DFPT Γ-point phonons, permittivity and Born charges with their ground state (7 atoms, 196 k-points, further k-points of its own for the field's response): 18 s on 16 vCPUs (AMD EPYC).", "pydefect, finite-size charge corrections, 10 runs: 2 s each on 4 vCPUs (Intel Xeon), summing to 20 s.", "Its runs, timed or not, include those on the perfect crystal, and any on an element, but not those behind its hull of competing phases."]}}